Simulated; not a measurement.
{"formula": "CaGa2As2", "space_group": "R-3m", "property": "point defect", "of": {"defect": "As vacancy"}, "method": {"name": "r²SCAN supercell at one k-point, searched from several starting structures in PBEsol, corrected for its size, and set against HSE06's band edges", "program": "VASP 6.6.1, with our DFT code for the band edges and the permittivity, and pydefect 0.10.1 for the correction", "known_error": "This sort of defect wasn't checked systematically, but donors' levels deeper than 0.1 eV were 0.4 eV from measured ones on average, and anion vacancies' 0.6 eV; formation energies were 0.5 eV off for Schottky and Frenkel pairs, nearly all in halides, and a like calculation of neutral oxygen vacancies was 0.8 eV off."}, "notes": ["Charges from +3 to −3 were calculated, in a supercell of 50 atoms whose images lie 10.3 Å apart. There, at one mean-value k-point, away from Γ, VASP relaxed 17 defect structures with PBEsol, and then, with r²SCAN, the best at each charge that the defect held. A relaxation stops, often at its first step in the second functional, once it is predicted to gain under 4 meV more in the first or 8 meV in the second, and that gain is counted. One that runs out of steps may have up to 50 meV left. The size correction (after Kumagai and Oba) uses a static permittivity of 16.5 to 19.5 by axis, from our DFT code's perturbation theory with r²SCAN. That functional gives this crystal a direct gap of only 0.23 eV, so the permittivity is a rough one, from a coarse k-mesh that avoids the points of high symmetry."], "caution": "Some of these results are doubtful; see the notes after them.", "structure": {"cell": {"a": 3.987, "c": 24.966}, "sites": [["Ca", "3a", 0, 0, 0], ["Ga", "6c", 0, 0, 0.4513], ["As", "6c", 0, 0, 0.2564]], "relaxed_in": "r²SCAN", "starting_structure": "a calculated one from the Materials Project"}, "values": {"host_band_gap_eV": 0.4, "stable_charges": null, "transition_levels": [{"charges": "-2/-3", "above_valence_band_eV": null, "below_conduction_band_eV": null}], "formation_energy_with_fermi_level_at_valence_band_top_eV": {"-2": null, "-3": 2.19}, "formation_energy_with_fermi_level_in_mid_gap_eV": 1.6, "growth_for_these_energies": {"favours_the_defect": "most", "chemical_potentials_from_elements_at_0_K_eV": {"As": -0.95}, "in_equilibrium_with": ["solid CaGaAs (structure by analogy)", "solid CaGa₄ from the Materials Project"]}, "opposite_growth": {"chemical_potentials_from_elements_at_0_K_eV": {"As": -0.67}, "in_equilibrium_with": ["solid GaAs from the Materials Project", "solid Ca₃Ga₂As₄ (structure by analogy)"], "adds_to_formation_energy_eV": 0.27}}, "ground_state": {"method": "r²SCAN", "program": "our DFT code", "energy_above_hull_meV_per_atom": 0, "magnetic_order": "none"}, "notes_on_the_results": {"notes": ["Aligned by the mean electrostatic potential, HSE06's valence-band top lies 0.09 eV below r²SCAN's, and its conduction-band bottom 0.14 eV above r²SCAN's, whose gap is 0.17 eV with the supercell's settings. Unless it is said below, a deep level stays put while those edges move, so its depth changes by that edge's shift.", "The level (−2/−3) isn't settled: at a charge of −2, its hole might trap itself in so polar a crystal, and no distortion that would trap it was calculated. Whatever that state's energy, the charges −1 and −3 cross 0.10 eV above the valence-band top and 0.29 eV below the conduction-band bottom.", "At a charge of −1, one Ga atom nearby moves 1.0 Å towards the site, and then has 3 Ga at 2.55 to 2.83 Å and 2 As at 2.89 to 2.92 Å. At a charge of −3, its 3 nearest Ga (at first 2.52 Å away) move about 0.65 Å inwards, and its 3 nearest Ca (at first 3.00 Å away) move about 0.05 Å inwards.", "These further numbers aren't settled. A state at a charge of −2 isn't counted, since a carrier might trap itself more deeply. If it is counted, then by r²SCAN's own states, at +1, 0, −1, −2 and −3, (−1/−2) lies 0.07 eV above the valence-band top, and (−2/−3) lies 0.13 eV above the valence-band top.", "Whether a charge more positive than −2 is stable isn't known, since that turns on an energy that this method can't give.", "These numbers aren't settled, and are only for information. The charges that came out stable are 0, −1 and −3. With the Fermi level at the valence-band top, the formation energy came out at 2.82 eV at a charge of +1, 1.99 eV at 0, 1.99 eV at −1 and 2.14 eV or less at −2. A bound isn't a run's energy, but that of the next charge with a weakly bound carrier added. Counted from the valence-band top, the runs put the level (0/−1) at 0.01 eV and the level (−1/−3) at 0.10 eV.", "With so narrow a gap in r²SCAN the bands are far from parabolic, so the band mass is rough, and so is a shallow level's depth. Only the nearest neighbours are listed, so longer bonds may be left out.", "Another form of this crystal is 2 meV per atom lower, so this one may be unstable to a distortion that this supercell can't hold.", "The remaining notes are on the crystal's structure and ground state.", "In r²SCAN, a gap as narrow as this crystal's is often half the real one, or less."]}, "run_times": {"this_property": ["Our DFT code, r²SCAN single point (5 atoms, 100 k-points): 5 s on 4 vCPUs (Intel Xeon 6975P-C).", "Our DFT code, HSE06 single point with band energies, 2 runs (5 atoms, 196 k-points, bands at 3 k-points): 32 to 47 s each on 16 vCPUs (AMD EPYC).", "Our DFT code, r²SCAN single point with band energies (5 atoms, 200 k-points, bands at 4 k-points): 8 s on 4 vCPUs (AMD EPYC 9R45).", "Our DFT code, r²SCAN DFPT permittivity and Born charges with their ground state (5 atoms, 100 k-points): 3.2 min on 4 vCPUs (Intel Xeon 6975P-C).", "Our DFT code, r²SCAN DFPT Γ-point phonons with their ground state (5 atoms, 100 k-points): 12 min on 4 vCPUs (AMD EPYC 7R32).", "pydefect, finite-size charge corrections, 18 runs: 2 to 3 s each on 4 vCPUs, summing to 45 s.", "Its runs, timed or not, include those on the perfect crystal, and any on an element, but not those behind its hull of competing phases."]}}